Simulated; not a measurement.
{"formula": "YCrNpO6", "space_group": "P-31c", "property": "band gap", "method": {"name": "HSE06, without phonons or spin–orbit coupling", "program": "dft", "known_error": "We have no test on such magnets, and in our tests on four magnetic dioxides of actinides HSE06 missed the measured gap by 0.3 eV on average."}, "notes": ["The least direct gap is taken within one spin.", "Excitations within a partly filled d shell can absorb light far below this gap.", "Spin–orbit coupling, which is left out, splits a partly filled f shell, and may change this gap markedly.", "The remaining notes are on the crystal's structure and ground state.", "A partly filled 5f shell has several states in r²SCAN, and a calculation can end in one that is up to 0.1 eV per atom above the lowest, with another gap and another ranking of the magnetic orders.", "The ground state's moments on neptunium are the spins alone, without the orbital moments that spin–orbit coupling brings. The real moments on neptunium, and their order, may be quite different, or they may vanish.", "r²SCAN puts the filled 5f levels of neptunium too high and the empty ones too low, so the real gap may be much wider than r²SCAN's, as it was by 1.5 to 2 eV in our tests of three dioxides.", "r²SCAN can choose the wrong magnetic order, or give one to a crystal that really has none."], "caution": "The crystal's structure or ground state is in some doubt; see the notes after the results.", "values": {"band_gap_eV": 2.94, "gap_type": "indirect", "valence_top_at": "Γ", "conduction_bottom_at": "M", "least_direct_gap_eV": 3.06, "least_direct_gap_at": "Γ", "band_gap_with_spin_orbit_eV": null}, "structure": {"cell": {"a": 5.272, "c": 9.734}, "sites": [["Y", "2b", 0, 0, 0], ["Cr", "2c", "1/3", "2/3", 0.25], ["Np", "2d", "2/3", "1/3", 0.25], ["O", "12i", 0.0131, 0.3587, 0.1385]], "relaxed_in": "r²SCAN", "starting_structure": "a calculated one from the Alexandria database"}, "ground_state": {"method": "r²SCAN", "program": "dft", "energy_above_hull_meV_per_atom": 27, "band_gap_eV": 1.4, "band_gap_with_spin_orbit_eV": 1.24, "magnetic_order": "ferromagnetic", "kind_of_order_is_decided_in_this_method": false}, "notes_on_the_results": {"notes": ["Both edges belong to the majority spin.", "HSE06 with spin–orbit coupling isn't set up here for magnets. The change that the coupling makes in r²SCAN would leave a gap of 2.78 eV, but what it does to this partly filled shell there needn't hold in HSE06.", "The remaining notes are on the crystal's structure and ground state.", "The magnetic order is undecided, since the lowest states are too close to rank with confidence.", "The gap depends on the order: in r²SCAN and on the same k-points, another state, with opposed spins and no net moment, has a gap that is 0.11 eV wider."]}, "run_times": {"this_property": ["HSE06 single point with band energies, 2 runs (18 atoms, 48 k-points, bands at 3 k-points, spin-polarised): 2.6 to 4.8 min each on 16 vCPUs (Intel Xeon).", "PBEsol+U single point, 2 runs (18 atoms, 12 k-points, spin-polarised): 12 to 13 s each on 4 vCPUs (Intel Xeon).", "PBEsol+U search for the lowest filling of the orbitals (18 atoms, 12 k-points, spin-polarised, light settings): 1.9 min on 4 vCPUs (Intel Xeon).", "Together these used 2.1 vCPU-hours."]}}